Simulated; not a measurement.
{"formula": "Li2Y2USe6", "space_group": "C2/m", "property": "band gap", "method": {"name": "HSE06, without phonons or spin–orbit coupling", "program": "dft", "known_error": "We have no test on such magnets, and in our tests on four magnetic dioxides of actinides HSE06 missed the measured gap by 0.3 eV on average."}, "notes": ["Whether the gap is direct is judged in the zone of the magnetic cell, which is twice as large as the crystal's primitive cell and folds its bands.", "Spin–orbit coupling, which is left out, splits a partly filled f shell, and may change this gap markedly.", "The remaining notes are on the crystal's structure and ground state.", "A partly filled 5f shell has several states in r²SCAN, and a calculation can end in one that is up to 0.1 eV per atom above the lowest, with another gap and another ranking of the magnetic orders.", "The ground state's moments on uranium are the spins alone, without the orbital moments that spin–orbit coupling brings. The real moments on uranium, and their order, may be quite different, or they may vanish.", "r²SCAN puts the filled 5f levels of uranium too high and the empty ones too low, so the real gap may be much wider than r²SCAN's.", "r²SCAN+rVV10 can choose the wrong magnetic order, or give one to a crystal that really has none."], "caution": "The crystal's structure or ground state is in some doubt; see the notes after the results.", "values": {"band_gap_eV": 2.37, "gap_type": "indirect", "least_direct_gap_eV": 2.56, "band_gap_with_spin_orbit_eV": null}, "structure": {"cell": {"a": 7.076, "b": 12.274, "c": 6.794, "beta": 110.14}, "sites": [["Li", "4g", 0, 0.1696, 0], ["Y", "4h", 0, 0.3343, 0.5], ["U", "2c", 0, 0, 0.5], ["Se", "4i", 0.2445, 0, 0.2498], ["Se", "8j", 0.2462, 0.1679, 0.7506]], "relaxed_in": "r²SCAN+rVV10", "starting_structure": "a calculated one from the Alexandria database"}, "ground_state": {"method": "r²SCAN+rVV10", "program": "dft", "energy_above_hull_meV_per_atom": 27, "band_gap_eV": 0.85, "band_gap_with_spin_orbit_eV": 0.75, "magnetic_order": "antiferromagnetic"}, "notes_on_the_results": {"notes": ["HSE06 with spin–orbit coupling isn't set up here for magnets. The change that the coupling makes in r²SCAN+rVV10 would leave a gap of 2.26 eV, but what it does to this partly filled shell there needn't hold in HSE06.", "The remaining notes are on the crystal's structure and ground state.", "In its magnetic order, a distortion strains the crystal by up to 0.3%, which is averaged out in the structure that is given.", "The ground state's band edges weren't searched for again with spin–orbit coupling, so its gap with that may be too wide."]}, "run_times": {"this_property": ["HSE06 single point with band energies, with its SCF unconverged (22 atoms, 18 k-points, bands at 7 k-points, spin-polarised): 4.2 min on 32 vCPUs (Intel Xeon).", "HSE06 single point with band energies, 2 runs (22 atoms, 18 k-points, bands at 7 k-points, spin-polarised): 33 to 97 min each on 32 vCPUs.", "PBEsol+U single point, 2 runs (22 atoms, 4 k-points, spin-polarised): 22 s to 4.8 min each on 4 vCPUs (Intel Xeon).", "PBEsol+U search for the lowest filling of the orbitals (22 atoms, 4 k-points, spin-polarised, light settings): 7.8 min on 4 vCPUs (Intel Xeon).", "Together these used 72 vCPU-hours."]}}